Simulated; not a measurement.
{"formula": "Cs2Zr(PO4)2", "space_group": "P-3m1", "property": "band gap under pressure", "method": {"name": "r²SCAN, from cells of slightly less and more volume with the shape and atoms relaxed, at 0 K", "program": "dft", "known_error": "In our tests of r²SCAN on nine mostly stiff crystals without moments, the gap's dE/d ln V was on average 1.0 eV from the measured one and its dE/dP 7 meV per GPa, though a soft crystal's error per GPa can be many times that."}, "notes": ["The remaining notes are on the crystal's structure and ground state.", "The gap in r²SCAN is typically 20 to 30% too narrow, by our tests."], "values": {"gap_slope_with_pressure_meV_per_GPa": 55.1, "gap_slope_with_log_volume_eV": -2.8, "least_direct_gap_slope_with_log_volume_eV": -2.82, "hydrostatic_bulk_modulus_GPa": 50.8}, "structure": {"cell": {"a": 5.463, "c": 9.43}, "sites": [["Cs", "2d", "1/3", "2/3", 0.3386], ["Zr", "1a", 0, 0, 0], ["P", "2d", "1/3", "2/3", 0.817], ["O", "2d", "1/3", "2/3", 0.6567], ["O", "6i", 0.1799, 0.8201, 0.8735]], "relaxed_in": "r²SCAN", "starting_structure": "a calculated one, made by putting other elements into a structure from the Materials Project or the Crystallography Open Database and relaxing it with the learned potential PET-OMat"}, "ground_state": {"method": "r²SCAN", "program": "dft", "energy_above_hull_meV_per_atom": 0, "band_gap_eV": 4.83, "magnetic_order": "none"}, "notes_on_the_results": {"notes": ["With 2% less and more volume (steps of 0.02 in ln V), and the shape and atoms relaxed, the pressure changes by +1.11 and −0.92 GPa, which is a bulk modulus of 50.8 GPa. Each 1% of volume changes a by 0.16% and c by 0.67%.", "The r²SCAN gap changes by +57 meV when squeezed and by −55 meV when stretched, so dE/d ln V is −2.80 eV and dE/dP is 55.1 meV per GPa.", "The gap stays direct, so the least direct gap has nearly the same slope.", "The remaining notes are on the crystal's structure and ground state.", "The crystal's relaxation began in space group P-3 with 13 atoms in the primitive cell, and ended within 0.03 Å of the higher symmetry of space group P-3m1."]}, "run_times": {"this_property": ["r²SCAN relaxation in a fixed cell, 5 runs (13 atoms, 196 k-points): from 4 s (1 step) to 18 s (6 steps) on 16 vCPUs, summing to 47 s.", "r²SCAN single point with band energies, 3 runs (13 atoms, 48 k-points): from 14 s (bands at 39 k-points) to 17 s (bands at 38 k-points) on 4 vCPUs (Intel Xeon), summing to 46 s.", "Together these used 16 vCPU-minutes."]}}